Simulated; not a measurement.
{"formula": "GaAl3N4", "space_group": "P-43m", "property": "point defect", "of": {"defect": "N vacancy"}, "method": {"name": "HSE06 supercell at one k-point, with the atoms held where r²SCAN left them after a search in PBEsol, and corrected for its size", "program": "VASP 6.6.1, with our DFT code for the band gap and the permittivities, and pydefect 0.10.1 for the correction", "known_error": "Seven anion vacancies' levels were 0.5 eV from measured ones on average."}, "notes": ["The remaining notes are on the crystal's structure and ground state.", "The gap in r²SCAN is typically 20 to 30% too narrow, by our tests."], "caution": "Some of these results are doubtful; see the notes after them.", "values": {"host_band_gap_eV": 4.63, "stable_charges": [3, 2, 1, 0, -1], "transition_levels": [{"charges": "+3/+2", "above_valence_band_eV": 0.59, "below_conduction_band_eV": 4.04}, {"charges": "+2/+1", "above_valence_band_eV": 0.8, "below_conduction_band_eV": 3.83}, {"charges": "+1/0", "above_valence_band_eV": 3.93, "below_conduction_band_eV": 0.7}, {"charges": "0/-1", "above_valence_band_eV": 4.37, "below_conduction_band_eV": 0.26}]}, "structure": {"cell": {"a": 4.401}, "sites": [["Ga", "1a", 0, 0, 0], ["Al", "3c", 0, 0.5, 0.5], ["N", "4e", 0.2555, 0.2555, 0.2555]], "relaxed_in": "r²SCAN", "starting_structure": "a calculated one from the Open Quantum Materials Database"}, "ground_state": {"method": "r²SCAN", "program": "our DFT code", "energy_above_hull_meV_per_atom": 20, "magnetic_order": "none"}, "notes_on_the_results": {"notes": ["Charges from +3 to −3 were calculated, in a supercell of 72 atoms whose images lie 9.8 Å apart. There, at one mean-value k-point, away from Γ, VASP relaxed 19 defect structures with PBEsol, and then, with r²SCAN, the best at each charge that the defect held. A relaxation stops, often at its first step in the second functional, once it is predicted to gain under 4 meV more in the first or 8 meV in the second, and that gain is counted. One that runs out of steps may have up to 50 meV left. The size correction (after Kumagai and Oba) uses a static permittivity of 8.4.", "VASP then ran HSE06 on five of the defect's structures and on the perfect cell, with the atoms held. Those are the states that were stable in r²SCAN or might become so, and the hybrid hasn't tested any other charge. The valence-band top is the perfect cell's highest level, moved by r²SCAN's step from its k-point to the true top, and the gap of 4.6 eV is HSE06's by our DFT code.", "As the Fermi level rises through the gap, the defect's charge goes from +3 to +2, then +1, then 0, then −1. (+3/+2) lies 0.59 eV above the valence-band top and 4.04 eV below the conduction-band bottom. (+2/+1) lies 0.80 eV above the valence-band top and 3.83 eV below the conduction-band bottom. (+1/0) lies 3.93 eV above the valence-band top and 0.70 eV below the conduction-band bottom. (0/−1) lies 4.37 eV above the valence-band top and 0.26 eV below the conduction-band bottom.", "Counting from the valence-band top, the study from r²SCAN's energies, in the same gap, has (+3/+2) at 0.59 eV; (+2/+1) at 0.89 eV; (+1/0) at 3.90 eV; (0/−1) at 4.48 eV.", "At a charge of +3, its 3 nearest Al (at first 1.89 Å away) move about 0.45 Å outwards, and its nearest Ga (at first 1.95 Å away) moves about 0.4 Å outwards. At a charge of +2, with one unpaired electron, its 3 nearest Al (at first 1.89 Å away) move about 0.25 Å outwards, and its nearest Ga (at first 1.95 Å away) moves about 0.15 Å outwards. At a charge of +1, its 3 nearest Al (at first 1.89 Å away) move about 0.1 Å outwards, and its nearest Ga (at first 1.95 Å away) moves about 0.1 Å inwards. At a charge of 0, with one unpaired electron and 40% of the atoms' spin on one Ga and two Al, its 3 nearest Al (at first 1.89 Å away) move by under 0.05 Å on average, and its nearest Ga (at first 1.95 Å away) moves about 0.1 Å inwards. At a charge of −1, its 3 nearest Al (at first 1.89 Å away) move about 0.05 Å inwards, and its nearest Ga (at first 1.95 Å away) moves about 0.15 Å inwards.", "The charge +2 is stable by only 0.11 eV, which is within this method's error, so it may not be stable at all. HSE06 often makes so wide a gap too narrow, by a few tenths of an eV or, in the widest, by over 2 eV, so levels may lie further from one edge or both than is given, and one just inside the true gap may be missed.", "The remaining notes are on the crystal's structure and ground state.", "Another structure of this formula, one from Alexandria in space group Pmn2_1, lies 18 meV per atom below the crystal."]}, "run_times": {"this_property": ["Our DFT code, r²SCAN single point (8 atoms, 5×5×5 k-mesh): 5 s on 4 vCPUs (AMD EPYC).", "Our DFT code, HSE06 single point with band energies (8 atoms, 54 k-points, bands at 1 k-point): 8 s on 16 vCPUs (AMD EPYC).", "Our DFT code, r²SCAN single point with band energies (8 atoms, 256 k-points, bands at 4 k-points): 6 s on 4 vCPUs (AMD EPYC).", "Our DFT code, r²SCAN DFPT Γ-point phonons, permittivity and Born charges with their ground state (8 atoms, 5×5×5 k-mesh, further k-points of its own for the field's response): 20 s on 4 vCPUs (AMD EPYC).", "pydefect, finite-size charge corrections, 26 runs: 2 to 3 s each on 4 vCPUs, summing to 59 s.", "Its runs, timed or not, include those on the perfect crystal, and the semilocal search for the defect's structures."]}}